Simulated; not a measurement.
{"formula": "InAl3P4", "space_group": "P-43m", "property": "a dopant's or impurity's charge states, levels and formation energy", "of": {"defect": "Au on Al's site"}, "series": ["Guests on Al's site in InAl3P4 (P-43m)", "Au on Al's site in different crystals"], "results": {"r²SCAN": {"method": {"name": "r²SCAN supercell at one k-point, searched from several starting structures in PBEsol, corrected for its size, and set against HSE06's band edges, with the energies of the states that are stable or nearly so from a larger supercell of 96 atoms", "program": "VASP 6.6.1 for the supercells and the alignment of the band edges, and our DFT code for the host's permittivities, gap in HSE06 and competing phases, with our own scripts for the search, the relaxations and the size correction", "known_error": "As it's run here, against 33 measured levels of 4d and 5d metals on a site (21 in Si or Ge), this method was 0.18 eV off on average, or 14% of the gap (35% at worst), and mostly too high, where guessing mid-gap is 26% off. Any that it didn't find in the gap (5) count as at its edge. That passed our mark. The tests of the method as it's run here weren't blind: the calculation, and our rules for which values count, were refined after results on those cases had been seen, though nothing was fitted to them. Formation energies were checked only for 8 interstitial 3d metals in Si, and were 0.43 eV (16%) from measured ones on average, and mostly too low.", "formation_energies": "They are VASP's, all raised by 0.02 eV, which is our DFT code's difference from it on single points at a charge of −1, each with its own elements. That is because VASP's PAW files here are lighter."}, "values": {"host_band_gap_in_HSE06_eV": 2.4, "stable_charges": [2, 1, 0, -1, -2], "transition_levels": [{"charges": "+2/+1", "above_valence_band_eV": 0.08, "below_conduction_band_eV": 2.33}, {"charges": "+1/0", "above_valence_band_eV": 0.43, "below_conduction_band_eV": 1.98}, {"charges": "0/-1", "above_valence_band_eV": 1.03, "below_conduction_band_eV": 1.37}, {"charges": "-1/-2", "above_valence_band_eV": 1.54, "below_conduction_band_eV": 0.87}], "formation_energy_with_fermi_level_at_valence_band_top_eV": {"+2": 1.38, "+1": 1.46, "0": 1.89, "-1": 2.92, "-2": 4.45}, "formation_energy_with_fermi_level_in_mid_gap_eV": 1.71, "growth_for_these_energies": {"favours_the_defect": "most", "chemical_potentials_from_elements_at_0_K_eV": {"Au": -0.06, "Al": -1.24}, "in_equilibrium_with": ["the phases into which the crystal would decompose, in its place", "solid AuP from Alexandria", "solid AlP from the Materials Project"]}, "unpaired_electrons": {"+2": 0, "+1": 1, "0": null, "-1": 1, "-2": 0}, "capture_of_a_carrier": {"charge_before": 0, "captures": "electron", "zero_phonon_line_eV": 1.37, "relaxation_energy_eV": 0.17, "mean_phonon_energy_meV": 34, "huang_rhys_factor": 5.1, "classical_barrier_to_nonradiative_capture_eV": 2.08, "emission_peak_if_radiative_eV": 1.2, "emission_width_at_300_K_eV": 0.24}}, "bader_charges": {"method": "Bader's partition of r²SCAN's density in our DFT code, on VASP's structures and spins, in units of e. They are usually much smaller than formal charges.", "by_the_cell's_charge": {"+2": {"guest": -0.11, "atom_that_it_replaces": 2.2, "nearest_neighbours": [{"element": "P", "count": 4, "mean_charge": -1.13, "in_the_perfect_crystal": -1.89}]}, "+1": {"guest": -0.11, "atom_that_it_replaces": 2.2, "nearest_neighbours": [{"element": "P", "count": 4, "mean_charge": -1.23, "in_the_perfect_crystal": -1.89}]}, "0": {"guest": -0.12, "atom_that_it_replaces": 2.2, "nearest_neighbours": [{"element": "P", "count": 4, "mean_charge": -1.33, "in_the_perfect_crystal": -1.89}]}, "−1": {"guest": -0.16, "atom_that_it_replaces": 2.2, "nearest_neighbours": [{"element": "P", "count": 4, "mean_charge": -1.44, "in_the_perfect_crystal": -1.89}]}, "−2": {"guest": -0.23, "atom_that_it_replaces": 2.2, "nearest_neighbours": [{"element": "P", "count": 4, "mean_charge": -1.54, "in_the_perfect_crystal": -1.89}]}}}, "second_code": {"method": "Our DFT code repeated the stable states in r²SCAN as single points on VASP's structures and spins, with its own PAW files and its own energies of the elements. It then searched each for a lower electronic state, with the spin free and the atoms held. The structures, the band edges, any change in a larger supercell and any hydrogen-like estimate are taken from the first calculation, so those aren't checked.", "levels_above_valence_band": {"(+2/+1)": {"VASP_eV": 0.08, "dft_eV": 0.08, "difference_as_percent_of_the_gap": 0.2}, "(+1/0)": {"VASP_eV": 0.43, "dft_eV": 0.43, "difference_as_percent_of_the_gap": 0.2}, "(0/−1)": {"VASP_eV": 1.03, "dft_eV": 1.02, "difference_as_percent_of_the_gap": -0.3}, "(−1/−2)": {"VASP_eV": 1.54, "dft_eV": 1.53, "difference_as_percent_of_the_gap": -0.3}}, "formation_energy_from_the_elements_in_mid_gap": {"VASP_eV": 2.88, "dft_eV": 2.89, "difference_as_percent": 0.6}, "search_by_charge": {"+2": "It found no state more than 0.05 eV lower.", "+1": "It found no state more than 0.05 eV lower.", "0": "It found no state more than 0.05 eV lower.", "−1": "It found no state more than 0.05 eV lower.", "−2": "It found no state more than 0.05 eV lower."}}, "g0w0": {"method": "Our DFT code ran G₀W₀ from r²SCAN, without spin–orbit coupling, on the host's own cell, with a k-mesh of 3×3×3, and on the defect's closed shells, with the supercell's 48 sites and one k-point. A closed shell's quasiparticle gives the level with the atoms held, and our own code corrects that for the cell's size, taking its charge as a point. VASP's energy of the relaxation that follows is added where an electron leaves, and subtracted where one arrives. A level that takes several electrons at once is the mean of its steps. These levels weren't converged in the cell's size or checked against measurements, and a d or f level can depend strongly on the functional from which G₀W₀ starts.", "host's_gap_eV": 2.68, "levels": {"(+2/+1)": {"r²SCAN's_level_as_percent_of_HSE06's_gap": 3, "G₀W₀'s_level_above_its_valence_band_eV": -0.01, "as_percent_of_its_gap": -1, "steps": [{"from_charge": 2, "to_charge": 1, "G₀W₀'s_level_with_the_atoms_held_eV": -0.06, "r²SCAN's_relaxation_energy_eV": 0.12, "change_in_a_larger_supercell_eV": 0.17}]}, "(−1/−2)": {"r²SCAN's_level_as_percent_of_HSE06's_gap": 64, "G₀W₀'s_level_above_its_valence_band_eV": 1.58, "as_percent_of_its_gap": 59, "steps": [{"from_charge": -2, "to_charge": -1, "G₀W₀'s_level_with_the_atoms_held_eV": 1.42, "r²SCAN's_relaxation_energy_eV": 0.17, "change_in_a_larger_supercell_eV": -0.01}]}}}}, "HSE06": {"method": {"name": "HSE06 supercell at one k-point, with the atoms relaxed from where r²SCAN left them after a search in PBEsol, and corrected for its size, with r²SCAN's changes of energy in a larger supercell of 96 atoms", "program": "Our DFT code, after the semilocal runs in VASP 6.6.1, with our own scripts for the search, the relaxations and the size correction", "known_error": "As it's run here, against 33 measured levels of 4d and 5d metals on a site (21 in Si or Ge), this method was 0.12 eV off on average, or 10% of the gap (32% at worst), and mostly too high, where guessing mid-gap is 26% off. Any that it didn't find in the gap (6) count as at its edge. That passed our mark. The tests of the method as it's run here weren't blind: the calculation, and our rules for which values count, were refined after results on those cases had been seen, though nothing was fitted to them."}, "values": {"host_band_gap_eV": 2.4, "stable_charges": [1, 0, -1, -2], "transition_levels": [{"charges": "+1/0", "above_valence_band_eV": 0.29, "below_conduction_band_eV": 2.12}, {"charges": "0/-1", "above_valence_band_eV": 0.91, "below_conduction_band_eV": 1.49}, {"charges": "-1/-2", "above_valence_band_eV": 1.42, "below_conduction_band_eV": 0.98}], "capture_of_a_carrier": {"charge_before": -2, "captures": "hole", "zero_phonon_line_eV": 1.42, "relaxation_energy_eV": 0.19, "mean_phonon_energy_meV": 33, "huang_rhys_factor": 5.7, "classical_barrier_to_nonradiative_capture_eV": 2.04, "emission_peak_if_radiative_eV": 1.24, "emission_width_at_300_K_eV": 0.25}}}, "DD-RSH-CAM": {"method": {"name": "DD-RSH-CAM supercell at one k-point, with the atoms relaxed from where r²SCAN left them after a search in PBEsol, and corrected for its size, with r²SCAN's changes of energy in a larger supercell of 96 atoms", "program": "Our DFT code, after the semilocal runs in VASP 6.6.1, with our own scripts for the search, the relaxations and the size correction", "known_error": "As it's run here, against 31 measured levels of 4d and 5d metals on a site (21 in Si or Ge), this method was 0.17 eV off on average, or 13% of the gap (32% at worst), and mostly too high, where guessing mid-gap is 25% off. Any that it didn't find in the gap (6) count as at its edge. That passed our mark. It gave no value for 2 more. The tests of the method as it's run here weren't blind: the calculation, and our rules for which values count, were refined after results on those cases had been seen, though nothing was fitted to them."}, "values": {"host_band_gap_eV": 2.55, "stable_charges": [2, 1, 0, -1, -2], "transition_levels": [{"charges": "+2/+1", "above_valence_band_eV": 0.02, "below_conduction_band_eV": 2.53}, {"charges": "+1/0", "above_valence_band_eV": 0.36, "below_conduction_band_eV": 2.19}, {"charges": "0/-1", "above_valence_band_eV": 1.0, "below_conduction_band_eV": 1.54}, {"charges": "-1/-2", "above_valence_band_eV": 1.49, "below_conduction_band_eV": 1.06}], "capture_of_a_carrier": {"charge_before": -2, "captures": "hole", "zero_phonon_line_eV": 1.49, "relaxation_energy_eV": 0.19, "mean_phonon_energy_meV": 33, "huang_rhys_factor": 5.7, "classical_barrier_to_nonradiative_capture_eV": 2.28, "emission_peak_if_radiative_eV": 1.3, "emission_width_at_300_K_eV": 0.25}}}}, "formation_energy_from_the_elements_in_mid_gap": {"about": "The guest comes from its element at 0 K, and any atom that it replaces returns to its own, so no compound limits their chemical potentials. The Fermi level is in the middle of HSE06's gap, and each method has its own lowest charge there. The elements have r²SCAN's structures and magnetic orders in each method, but for weak moments and moves worth under 0.05 eV, and any change that r²SCAN found in a larger supercell is added in each. Unless it's noted otherwise, the r²SCAN and rev-vdW-DF2 values are VASP's, shifted by our DFT code's difference from it on single points in r²SCAN. The HSE06 value comes from the same code and supercells as its levels, with no dispersion forces. The rev-vdW-DF2 value comes from single points in VASP on r²SCAN's structures and spins, at each charge within 0.5 eV of the lowest in r²SCAN. HSE06's and rev-vdW-DF2's formation energies haven't been checked against measurements.", "r²SCAN": {"program": "VASP, shifted towards our DFT code", "charge": -1, "energy_eV": 2.89}, "HSE06": {"program": "our DFT code", "charge": -1, "energy_eV": 2.95, "by_charge_with_fermi_level_at_valence_band_top_eV": {"+1": 2.95, "0": 3.24, "−1": 4.15, "−2": 5.57}}, "rev-vdW-DF2": {"program": "VASP, shifted towards our DFT code", "charge": -1, "energy_eV": 2.75}, "agreement": {"on_the_sign": "they agree", "spread_eV": 0.2, "spread_as_percent_of_the_mean_size": 7}}, "explaining_quantities": {"about": "These are for the first supercell, and the charges that came out stable, except those whose energy is only an estimate. Each functional relaxes from the last one's structure, and stops once it's predicted to gain under 8 meV more (16 in r²SCAN, after its first step), so distances may be a few hundredths of an Å off its own minimum, or still the last one's. One k-point can split bonds that should be equal, by as much as 6% for a soft centre in a narrow gap, and so a splitting of that size doesn't show a real distortion. A guest's move off its site may be false too. Orbitals are Kohn–Sham ones at the supercell's one k-point, which misses the band edges, and count from that functional's own valence-band top with no correction for the cell's charge, so they aren't transition levels. The nearest atoms needn't all be bonded.", "host_band_edges_on_r²SCAN's_structure_with_the_mean_potentials_aligned": {"r²SCAN": {"valence_band_top_eV": 0.0, "conduction_band_bottom_eV": 2.06}, "HSE06": {"valence_band_top_eV": -0.28, "conduction_band_bottom_eV": 2.12}}, "host_static_permittivity_in_r²SCAN_principal_values": [10.2, 10.2, 10.2], "r²SCAN": {"moments_and_shares": "within VASP's atomic spheres", "nearest_atoms_of_the_replaced_atom_Å": {"P": [2.38, 2.38, 2.38, 2.38]}, "by_charge": {"+2": {"nearest_atoms_Å": {"P": [2.41, 2.41, 2.44, 2.45]}, "guest_off_its_site_Å": 0.06, "largest_move_of_a_host_atom_Å": 0.17, "the_cell's_moment_μB": 0, "highest_filled_orbital": {"eV": -0.34, "percent_on_the_guest": 11}, "lowest_empty_orbital": {"eV": 0.05, "percent_on_the_guest": 26}}, "+1": {"nearest_atoms_Å": {"P": [2.42, 2.42, 2.45, 2.46]}, "guest_off_its_site_Å": 0.07, "largest_move_of_a_host_atom_Å": 0.17, "the_cell's_moment_μB": 1, "moment_on_the_guest_μB": 0.13, "highest_filled_orbital": {"eV": -0.05, "percent_on_the_guest": 24}, "lowest_empty_orbital": {"eV": 0.26, "percent_on_the_guest": 28}}, "0": {"is_settled": false, "nearest_atoms_Å": {"P": [2.44, 2.44, 2.46, 2.47]}, "guest_off_its_site_Å": 0.04, "largest_move_of_a_host_atom_Å": 0.12, "the_cell's_moment_μB": 2, "moment_on_the_guest_μB": 0.33, "highest_filled_orbital": {"eV": 0.16, "percent_on_the_guest": 30}, "lowest_empty_orbital": {"eV": 0.62, "percent_on_the_guest": 33}}, "-1": {"nearest_atoms_Å": {"P": [2.45, 2.45, 2.45, 2.45]}, "guest_off_its_site_Å": 0.0, "largest_move_of_a_host_atom_Å": 0.11, "the_cell's_moment_μB": 1, "moment_on_the_guest_μB": 0.19, "highest_filled_orbital": {"eV": 0.54, "percent_on_the_guest": 34}, "lowest_empty_orbital": {"eV": 0.89, "percent_on_the_guest": 38}}, "-2": {"nearest_atoms_Å": {"P": [2.44, 2.45, 2.46, 2.46]}, "guest_off_its_site_Å": 0.02, "largest_move_of_a_host_atom_Å": 0.07, "the_cell's_moment_μB": 0, "highest_filled_orbital": {"eV": 0.83, "percent_on_the_guest": 40}, "lowest_empty_orbital": {"eV": 2.58, "percent_on_the_guest": 2}}}}, "HSE06": {"moments_and_shares": "Hirshfeld's and Voronoi's, in our DFT code", "nearest_atoms_of_the_replaced_atom_Å": {"P": [2.38, 2.38, 2.38, 2.38]}, "by_charge": {"+1": {"nearest_atoms_Å": {"P": [2.41, 2.41, 2.45, 2.45]}, "guest_off_its_site_Å": 0.08, "largest_move_of_a_host_atom_Å": 0.19, "the_cell's_moment_μB": 1, "moment_on_the_guest_μB": 0.18, "highest_filled_orbital": {"eV": -0.09, "percent_on_the_guest": 13}, "lowest_empty_orbital": {"eV": 0.59, "percent_on_the_guest": 17}}, "0": {"nearest_atoms_Å": {"P": [2.44, 2.44, 2.46, 2.46]}, "guest_off_its_site_Å": 0.04, "largest_move_of_a_host_atom_Å": 0.13, "the_cell's_moment_μB": 2, "moment_on_the_guest_μB": 0.43, "highest_filled_orbital": {"eV": 0.1, "percent_on_the_guest": 17}, "lowest_empty_orbital": {"eV": 0.99, "percent_on_the_guest": 20}}, "-1": {"nearest_atoms_Å": {"P": [2.44, 2.44, 2.45, 2.45]}, "guest_off_its_site_Å": 0.0, "largest_move_of_a_host_atom_Å": 0.12, "the_cell's_moment_μB": 1, "moment_on_the_guest_μB": 0.25, "highest_filled_orbital": {"eV": 0.49, "percent_on_the_guest": 20}, "lowest_empty_orbital": {"eV": 1.27, "percent_on_the_guest": 24}}, "-2": {"nearest_atoms_Å": {"P": [2.45, 2.45, 2.46, 2.46]}, "guest_off_its_site_Å": 0.01, "largest_move_of_a_host_atom_Å": 0.08, "the_cell's_moment_μB": 0, "highest_filled_orbital": {"eV": 0.76, "percent_on_the_guest": 23}, "lowest_empty_orbital": {"eV": 2.95, "percent_on_the_guest": 1}}}}, "DD-RSH-CAM": {"moments_and_shares": "Hirshfeld's and Voronoi's, in our DFT code", "nearest_atoms_of_the_replaced_atom_Å": {"P": [2.38, 2.38, 2.38, 2.38]}, "by_charge": {"+2": {"nearest_atoms_Å": {"P": [2.42, 2.43, 2.45, 2.45]}, "guest_off_its_site_Å": 0.06, "largest_move_of_a_host_atom_Å": 0.2, "the_cell's_moment_μB": 0, "highest_filled_orbital": {"eV": -0.4, "percent_on_the_guest": 4}, "lowest_empty_orbital": {"eV": 0.6, "percent_on_the_guest": 15}}, "+1": {"nearest_atoms_Å": {"P": [2.42, 2.42, 2.46, 2.47]}, "guest_off_its_site_Å": 0.08, "largest_move_of_a_host_atom_Å": 0.2, "the_cell's_moment_μB": 1, "moment_on_the_guest_μB": 0.17, "highest_filled_orbital": {"eV": -0.1, "percent_on_the_guest": 12}, "lowest_empty_orbital": {"eV": 0.8, "percent_on_the_guest": 16}}, "0": {"nearest_atoms_Å": {"P": [2.45, 2.45, 2.47, 2.47]}, "guest_off_its_site_Å": 0.04, "largest_move_of_a_host_atom_Å": 0.14, "the_cell's_moment_μB": 2, "moment_on_the_guest_μB": 0.41, "highest_filled_orbital": {"eV": 0.07, "percent_on_the_guest": 15}, "lowest_empty_orbital": {"eV": 1.19, "percent_on_the_guest": 19}}, "-1": {"nearest_atoms_Å": {"P": [2.46, 2.46, 2.46, 2.46]}, "guest_off_its_site_Å": 0.0, "largest_move_of_a_host_atom_Å": 0.13, "the_cell's_moment_μB": 1, "moment_on_the_guest_μB": 0.24, "highest_filled_orbital": {"eV": 0.46, "percent_on_the_guest": 17}, "lowest_empty_orbital": {"eV": 1.45, "percent_on_the_guest": 22}}, "-2": {"nearest_atoms_Å": {"P": [2.46, 2.46, 2.47, 2.47]}, "guest_off_its_site_Å": 0.01, "largest_move_of_a_host_atom_Å": 0.09, "the_cell's_moment_μB": 0, "highest_filled_orbital": {"eV": 0.72, "percent_on_the_guest": 20}, "lowest_empty_orbital": {"eV": 3.1, "percent_on_the_guest": 1}}}}}, "structure": {"host": {"relaxed_in": "r²SCAN", "relaxed_by": "our DFT code", "cell": {"a": 5.579}, "sites": [["In", "1a", 0, 0, 0], ["Al", "3c", 0, 0.5, 0.5], ["P", "4e", 0.261, 0.261, 0.261]], "starting_structure": "an ordered model of a disordered alloy, made by putting other elements into a structure from the Materials Project or the Crystallography Open Database and relaxing it with the learned potential PET-OMat"}, "defect_in_r²SCAN": {"supercell_vectors_Å": [[-5.579, -5.579, 5.579], [-5.579, 5.579, 5.579], [-5.579, 0.0, -11.159]], "the_16_nearest_atoms_from_the_guest_by_charge_Å": {"+2": [["P", -1.61, -1.21, 1.33], ["P", 1.61, -1.21, -1.33], ["P", 1.59, 1.35, 1.27], ["P", -1.58, 1.36, -1.28], ["In", 0.06, -2.64, 2.7], ["In", -0.06, -2.64, -2.71], ["In", 0.02, 2.78, 2.72], ["In", -0.01, 2.78, -2.74], ["Al", -2.88, -2.73, -0.03], ["Al", 2.89, -2.73, 0.02], ["Al", -2.88, 0.01, -2.8], ["Al", 2.88, 0.0, 2.79], ["Al", -2.89, 0.11, 2.84], ["Al", 2.89, 0.11, -2.84], ["Al", -2.86, 2.89, 0.07], ["Al", 2.86, 2.89, -0.08]], "+1": [["P", 1.59, -1.19, -1.38], ["P", -1.59, -1.18, 1.39], ["P", -1.56, 1.34, -1.34], ["P", 1.56, 1.33, 1.35], ["In", -0.03, -2.64, -2.73], ["In", 0.04, -2.64, 2.74], ["Al", -2.84, -2.68, -0.01], ["In", 0.0, 2.78, -2.75], ["Al", 2.85, -2.68, 0.02], ["In", 0.02, 2.79, 2.75], ["Al", -2.82, 2.84, 0.04], ["Al", 2.83, 2.84, -0.03], ["Al", -2.87, 0.02, -2.83], ["Al", 2.87, 0.03, 2.84], ["Al", 2.9, 0.1, -2.86], ["Al", -2.89, 0.1, 2.87]], "0, not settled": [["P", 1.57, -1.3, -1.34], ["P", -1.57, -1.29, 1.36], ["P", -1.56, 1.38, -1.32], ["P", 1.56, 1.37, 1.33], ["In", -0.01, -2.7, -2.73], ["In", 0.02, -2.7, 2.74], ["In", -0.01, 2.79, -2.74], ["In", 0.02, 2.79, 2.75], ["Al", -2.85, -2.76, 0.01], ["Al", 2.85, -2.76, 0.0], ["Al", -2.84, 0.03, -2.78], ["Al", 2.84, 0.03, 2.8], ["Al", 2.85, 0.05, -2.8], ["Al", -2.84, 0.05, 2.81], ["Al", 2.83, 2.85, -0.02], ["Al", -2.83, 2.85, 0.03]], "-1": [["P", -1.54, 1.3, -1.4], ["P", -1.53, -1.3, 1.4], ["P", 1.54, -1.3, -1.39], ["P", 1.54, 1.3, 1.4], ["In", -0.02, 2.74, -2.77], ["In", 0.03, 2.74, 2.77], ["In", 0.03, -2.75, -2.77], ["In", -0.02, -2.75, 2.77], ["Al", 2.79, 2.75, 0.02], ["Al", -2.79, 2.75, -0.02], ["Al", -2.79, -2.75, 0.02], ["Al", 2.8, -2.75, -0.02], ["Al", -2.83, 0.01, -2.83], ["Al", 2.83, 0.01, 2.84], ["Al", 2.85, -0.02, -2.82], ["Al", -2.85, -0.02, 2.83]], "-2": [["P", 1.51, -1.36, -1.36], ["P", -1.51, -1.36, 1.36], ["P", 1.51, 1.37, 1.37], ["P", -1.51, 1.38, -1.36], ["In", 0.03, 2.78, 2.76], ["In", -0.03, 2.78, -2.76], ["In", 0.05, -2.77, -2.77], ["In", -0.05, -2.77, 2.78], ["Al", 2.79, -0.04, -2.77], ["Al", -2.79, -0.04, 2.77], ["Al", -2.79, 0.05, -2.78], ["Al", 2.79, 0.05, 2.79], ["Al", 2.79, -2.78, -0.05], ["Al", 2.78, 2.8, 0.04], ["Al", -2.8, -2.78, 0.05], ["Al", -2.78, 2.8, -0.03]]}}}, "notes": {"on all the methods": ["Charges from +4 to −2 were calculated, in a supercell of 48 atoms whose images lie 9.7 Å apart. There, at one mean-value k-point, away from Γ, VASP relaxed 45 defect structures with PBEsol, and then, with r²SCAN, the best at each charge that the defect held. A relaxation stops, often at its first step in the second functional, once it is predicted to gain under 4 meV more in the first or 8 meV in the second (16 after its first step), and that gain is counted. One that runs out of steps may have up to 50 meV left. The size correction (after Kumagai and Oba) uses a static permittivity of 10.2. Of the structures in PBEsol, 20 began from random distortions, at charges of +2, +1, 0, −1 and −2. Where PBEsol left other forms near the best there, the lowest few were relaxed in r²SCAN too. That stage found no clearly lower state that is counted.", "An electron that might trap itself beside it wasn't sought.", "Only the nearest neighbours are listed, so longer bonds may be left out.", "Every value leaves out spin–orbit coupling, which in r²SCAN narrows the host's gap by 0.04 eV (2%). It is strong in the 5d shell of Au, so any level or spin that involves that shell is less sure.", "The host was relaxed with its symmetry kept. On a coarser k-mesh that both codes took, VASP's gap with the supercell's PAW files differs from our DFT code's in HSE06 by +0.001 eV (+0.1%), and in DD-RSH-CAM by +0.004 eV (+0.1%).", "DD-RSH-CAM's share of exact exchange comes from the electronic permittivity in r²SCAN, and wasn't made self-consistent. Fitted to the screening in the random-phase approximation on r²SCAN's bands, its inverse range is 1.23 Å⁻¹.", "The search can still miss a lower structure. In 91 settled defects of a random sample, twelve further random starting structures at each charge that they held lowered the least energy at some Fermi level by over 0.1 eV in 11, in r²SCAN's first supercell. The median of those falls was 0.4 eV (17% of the gap), and the largest 1.9 eV. Counting unstable charges too, 27 of 424 states fell by over 0.1 eV. This record's values include no such further random structures.", "To scale any error here, 0.1 eV is 4.2% of this crystal's gap in HSE06. The tests and other runs of ours that the methods' notes cite mostly used earlier builds of the programs."], "on r²SCAN": ["Aligned by the mean electrostatic potential, HSE06's valence-band top lies 0.28 eV below r²SCAN's, and its conduction-band bottom 0.06 eV above r²SCAN's, whose gap is 2.06 eV with the supercell's settings. Unless it is said below, a deep level stays put while those edges move, so its depth changes by that edge's shift.", "With r²SCAN, VASP also relaxed the states that are stable or nearly so in a larger supercell, of 96 atoms whose images lie 13.7 Å apart, and corrected them likewise. That changed their energies by −0.29 eV at +2, −0.11 eV at +1, −0.04 eV at 0, +0.01 eV at −1 and 0.00 eV at −2. The results include those changes, while the structures and the relaxation that follows a capture are the first cell's. Any other charge takes the change of the nearest one that was repeated. Counting from the valence-band top, the first cell alone gave (+1/0) at 0.35 eV; (0/−1) at 0.99 eV; (−1/−2) at 1.54 eV. A still larger cell might move (+2/+1) by up to as much again, either way.", "At a charge of 0, with two unpaired electrons and 55% of the atoms' spin on one Au and two P, it has 4 P at 2.44 to 2.47 Å, where Al had 4 P at 2.38 Å. At a charge of −1, with one unpaired electron and 34% of the atoms' spin on one Au, it has 4 P at 2.45 Å, where Al had 4 P at 2.38 Å. At a charge of +1, with one unpaired electron and 65% of the atoms' spin on one Au and three P, it has 4 P at 2.42 to 2.46 Å, where Al had 4 P at 2.38 Å. At a charge of +2, it has 4 P at 2.41 to 2.45 Å, where Al had 4 P at 2.38 Å. At a charge of −2, it has 4 P at 2.45 Å, where Al had 4 P at 2.38 Å.", "These energies put the crystal 12 meV per atom above its competing phases of other formulas, which is within the functional's error, so it is taken as level with them, which narrows the chemical potentials' range or fixes them.", "At a charge of 0 the defect can capture an electron from the conduction-band bottom, which frees 1.37 eV. The atoms then move, by 2.0 amu^½ Å in mass-weighted distance, and give 0.17 eV to phonons, so the emission peaks at 1.20 eV. Of that relaxation, 0.05 eV is the correction for the cell's size, mostly for the ions' polarisation beyond it. The motion and its forces are only those within the cell. By the forces that set off that motion, the phonons' mean energy is 34 meV, and so the Huang–Rhys factor is 5.1. That makes the band 0.18 eV wide at half its height in the cold, and 0.24 eV at 300 K. The two states' parabolas cross 2.1 eV up, which is the classical barrier to capture without light. Any error in HSE06's gap passes into these energies. Stiff modes rule the phonons' mean energy, so the Huang–Rhys factor is a lower bound. This isn't the light of a transition within Au's own d or f shells, which wasn't calculated. In our tests of an earlier version of this method in GaN, emission peaks were 0.15 to 0.9 eV too low, or 4 to 26% of its gap.", "Where Au has a partly filled d or f shell, its levels are less sure, since r²SCAN misplaces such a shell. The spin isn't settled, since in the first supercell, with no unpaired electrons the charge of 0 lies only about 0.01 eV higher than with two. That near the valence-band top, and at so high a charge, (+2/+1) may not lie in the gap at all, given the error of the correction for the cell's size.", "With the Fermi level at the valence-band top, the formation energy is 3.41 eV at a charge of +4. By these runs that charge is never stable, and in a larger cell the defect may not keep it.", "With the Fermi level less than 0.18 eV below the conduction-band bottom its energy is below zero, so it would form until it had pushed the Fermi level back.", "At a charge of +3, where it isn't stable, the last carriers may be the band's own, which only so small a cell holds near the defect. The level (+2/+1) lies inside r²SCAN's own valence band, and would leave the gap if it moved with that edge to HSE06's. HSE06 often makes so wide a gap too narrow, by a few tenths of an eV or, in the widest, by over 2 eV, so levels may lie further from one edge or both than is given, and one just inside the true gap may be missed. The edges' error also passes into the formation energies of charged states, and of those with a shallow or localised carrier.", "The chemical potentials rest on energies at 0 K in r²SCAN, by our DFT code, of the elements, the host and any competing phases, each relaxed within its symmetry and searched for lower magnetic states in small cells. Those phases were picked from lists of known and predicted crystals by earlier calculations and learned potentials' estimates, so one may have been missed. Unmeasured cells that seem to be only the host with a little of the guest weren't counted.", "The formation energy depends only on the difference between the two chemical potentials, and other pairs may give the same.", "The potentials depend on a compound of which our lists have no measured structure. If it isn't really so stable, the defect would usually cost less."], "on HSE06": ["Our DFT code then relaxed the perfect cell and ten of the defect's structures in HSE06, on the same lattice. The perfect cell's atoms moved by up to 0.01 Å, which gained 0.00 eV, and the defect's structures were given the same moves beforehand. The valence-band top and the gap of 2.40 eV are HSE06's by our DFT code for the crystal's own cell, whose atoms were relaxed likewise, but on a k-mesh and with its symmetry kept. That hardly changed the gap.", "At each structure's end our DFT code searched for a lower electronic state, with the net spin free. The atoms were held in that search, so it can miss a state that is lower only once they have moved. For the states that count it found none more than 0.03 eV lower.", "With r²SCAN, VASP also relaxed the states that are stable or nearly so in a larger supercell, of 96 atoms whose images lie 13.7 Å apart, and corrected them likewise. That changed their energies by −0.29 eV at +2, −0.11 eV at +1, −0.04 eV at 0, +0.01 eV at −1 and 0.00 eV at −2. HSE06 wasn't run in that cell, and its energies at those charges are given the same changes. A still larger cell might move a level by up to as much again, either way. Any other charge takes the change of the nearest one that was repeated.", "As the Fermi level rises through the gap, the defect's charge goes from +1 to 0, then −1, then −2. (+1/0) lies 0.29 eV above the valence-band top and 2.12 eV below the conduction-band bottom. (0/−1) lies 0.91 eV above the valence-band top and 1.49 eV below the conduction-band bottom. (−1/−2) lies 1.42 eV above the valence-band top and 0.98 eV below the conduction-band bottom.", "Counting from the valence-band top, the study from r²SCAN's energies, in the same gap, has (+2/+1) at 0.08 eV; (+1/0) at 0.43 eV; (0/−1) at 1.03 eV; (−1/−2) at 1.54 eV.", "At a charge of 0, with two unpaired electrons and 68% of the atoms' spin on one Au and four P, it has 4 P at 2.44 to 2.46 Å, where Al had 4 P at 2.38 Å. At a charge of +1, with one unpaired electron and 67% of the atoms' spin on one Au and four P, it has 4 P at 2.41 to 2.45 Å, where Al had 4 P at 2.38 Å. At a charge of −1, with one unpaired electron and 70% of the atoms' spin on one Au and four P, it has 4 P at 2.45 Å, where Al had 4 P at 2.38 Å. At a charge of −2, it has 4 P at 2.45 Å, where Al had 4 P at 2.38 Å.", "The defect's own relaxation in HSE06 gained 0.01 eV at +4, 0.01 eV at +3, 0.01 eV at +2, 0.01 eV at +1, 0.00 eV at 0, 0.00 eV at −1 and 0.00 eV at −2.", "At a charge of −2 the defect can capture a hole from the valence-band top, which frees 1.42 eV. The atoms then move, by 1.9 amu^½ Å in mass-weighted distance, and give 0.19 eV to phonons, so the emission peaks at 1.24 eV. Of that relaxation, 0.05 eV is the correction for the cell's size, mostly for the ions' polarisation beyond it. The motion and its forces are only those within the cell. By the forces that set off that motion, the phonons' mean energy is 33 meV, and so the Huang–Rhys factor is 5.7. That makes the band 0.18 eV wide at half its height in the cold, and 0.25 eV at 300 K. The two states' parabolas cross 2.0 eV up, which is the classical barrier to capture without light. Any error in HSE06's gap passes into these energies. Stiff modes rule the phonons' mean energy, so the Huang–Rhys factor is a lower bound. This isn't the light of a transition within Au's own d or f shells, which wasn't calculated. This hybrid's light, as it's calculated here, wasn't checked against measurement.", "Where Au has a partly filled d or f shell, its levels are less sure, since its starting structures and spins come from semilocal functionals, and a hybrid too can misplace such a shell.", "HSE06 often makes so wide a gap too narrow, by a few tenths of an eV or, in the widest, by over 2 eV, so levels may lie further from one edge or both than is given, and one just inside the true gap may be missed."], "on DD-RSH-CAM": ["Our DFT code then relaxed the perfect cell and ten of the defect's structures in DD-RSH-CAM, on the same lattice. The perfect cell's atoms hardly moved. The valence-band top and the gap of 2.55 eV are DD-RSH-CAM's by our DFT code for the crystal's own cell, whose atoms were relaxed likewise, but on a k-mesh and with its symmetry kept. That hardly changed the gap. DD-RSH-CAM's share of exact exchange falls from 100% at short range to 13% at long range, which is the inverse of the crystal's electronic permittivity, and is half way between at 0.4 Å.", "At each structure's end our DFT code searched for a lower electronic state, with the net spin free. The atoms were held in that search, so it can miss a state that is lower only once they have moved. For the states that count it found none more than 0.03 eV lower.", "With r²SCAN, VASP also relaxed the states that are stable or nearly so in a larger supercell, of 96 atoms whose images lie 13.7 Å apart, and corrected them likewise. That changed their energies by −0.29 eV at +2, −0.11 eV at +1, −0.04 eV at 0, +0.01 eV at −1 and 0.00 eV at −2. DD-RSH-CAM wasn't run in that cell, and its energies at those charges are given the same changes. A still larger cell might move a level by up to as much again, either way. Any other charge takes the change of the nearest one that was repeated.", "As the Fermi level rises through the gap, the defect's charge goes from +2 to +1, then 0, then −1, then −2. (+2/+1) lies 0.02 eV above the valence-band top and 2.53 eV below the conduction-band bottom. (+1/0) lies 0.36 eV above the valence-band top and 2.19 eV below the conduction-band bottom. (0/−1) lies 1.00 eV above the valence-band top and 1.54 eV below the conduction-band bottom. (−1/−2) lies 1.49 eV above the valence-band top and 1.06 eV below the conduction-band bottom.", "Counting from the valence-band top, the study from r²SCAN's energies, in HSE06's gap of 2.4 eV, has (+2/+1) at 0.08 eV; (+1/0) at 0.43 eV; (0/−1) at 1.03 eV; (−1/−2) at 1.54 eV. That puts (+2/+1) 2.33 eV, (+1/0) 1.97 eV, (0/−1) 1.37 eV and (−1/−2) 0.87 eV below HSE06's conduction-band bottom.", "At a charge of 0, with two unpaired electrons and 69% of the atoms' spin on one Au and four P, it has 4 P at 2.45 to 2.47 Å, where Al had 4 P at 2.38 Å. At a charge of +1, with one unpaired electron and 66% of the atoms' spin on four P and one Au, it has 4 P at 2.42 to 2.47 Å, where Al had 4 P at 2.38 Å. At a charge of −1, with one unpaired electron and 70% of the atoms' spin on one Au and four P, it has 4 P at 2.46 Å, where Al had 4 P at 2.38 Å. At a charge of +2, it has 4 P at 2.42 to 2.45 Å, where Al had 4 P at 2.38 Å. At a charge of −2, it has 4 P at 2.46 Å, where Al had 4 P at 2.38 Å.", "The defect's own relaxation in DD-RSH-CAM gained 0.02 eV at +4, 0.01 eV at +3, 0.01 eV at +2, 0.01 eV at +1, 0.01 eV at 0, 0.00 eV at −1 and 0.01 eV at −2.", "At a charge of −2 the defect can capture a hole from the valence-band top, which frees 1.49 eV. The atoms then move, by 2.0 amu^½ Å in mass-weighted distance, and give 0.19 eV to phonons, so the emission peaks at 1.30 eV. Of that relaxation, 0.05 eV is the correction for the cell's size, mostly for the ions' polarisation beyond it. The motion and its forces are only those within the cell. By the forces that set off that motion, the phonons' mean energy is 33 meV, and so the Huang–Rhys factor is 5.7. That makes the band 0.18 eV wide at half its height in the cold, and 0.25 eV at 300 K. The two states' parabolas cross 2.3 eV up, which is the classical barrier to capture without light. Any error in DD-RSH-CAM's gap passes into these energies. Stiff modes rule the phonons' mean energy, so the Huang–Rhys factor is a lower bound. This isn't the light of a transition within Au's own d or f shells, which wasn't calculated. This hybrid's light, as it's calculated here, wasn't checked against measurement.", "Where Au has a partly filled d or f shell, its levels are less sure, since its starting structures and spins come from semilocal functionals, and a hybrid too can misplace such a shell. That near the valence-band top, and at so high a charge, (+2/+1) may not lie in the gap at all, given the error of the correction for the cell's size."]}, "run_times": ["HSE06 single point, with a search for lower states, in our DFT code, 2 runs (48 atoms): 66 to 670 s each on 8 vCPUs (AMD EPYC, Intel Xeon).", "HSE06 relaxation, with a search for lower states, in our DFT code, 12 runs (48 atoms): 46 to 1,404 s each on 8 vCPUs (AMD EPYC, Intel Xeon).", "HSE06 band edges of the host in our DFT code (8 atoms): 6 s on 16 vCPUs (AMD EPYC).", "HSE06 relaxation of the host's own cell in our DFT code (8 atoms): 13 s on 8 vCPUs (AMD EPYC).", "HSE06 band edges of the host in our DFT code (8 atoms): 20 s on 8 vCPUs (Intel Xeon).", "DD-RSH-CAM single point, with a search for lower states, in our DFT code, 2 runs (48 atoms): 91 to 317 s each on 8 vCPUs (AMD EPYC, Intel Xeon).", "DD-RSH-CAM relaxation, with a search for lower states, in our DFT code, 12 runs (48 atoms): 46 to 1,492 s each on 8 vCPUs (AMD EPYC, Intel Xeon).", "DD-RSH-CAM band edges of the host in our DFT code (8 atoms): 7 s on 16 vCPUs (AMD EPYC).", "DD-RSH-CAM relaxation of the host's own cell in our DFT code (8 atoms): 36 s on 8 vCPUs (Intel Xeon).", "DD-RSH-CAM band edges of the host in our DFT code (8 atoms): 10 s on 8 vCPUs (AMD EPYC).", "HSE06 single point of a reference in our DFT code, 2 runs (1 atoms): 9 s each on 8 vCPUs (AMD EPYC).", "r²SCAN single point, with a search for lower states, in our DFT code, 6 runs (48 atoms): 23 to 174 s each on 8 vCPUs (AMD EPYC, Intel Xeon).", "r²SCAN single point of a reference in our DFT code, 2 runs (1 atoms): 3 s each on 8 vCPUs (AMD EPYC).", "G₀W₀ of the host in our DFT code (8 atoms): 8 s on 16 vCPUs (Intel Xeon).", "G₀W₀ of a doped supercell in our DFT code, 2 runs (48 atoms): 41 to 91 s each on 16 vCPUs (Intel Xeon)."]}